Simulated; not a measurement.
{"formula": "La2Pd3Ga4Si", "space_group": "P-4m2", "property": "plasma frequency and Fermi velocity", "method": {"name": "r²SCAN", "program": "The DFT code and BoltzTraP2 26.3.1", "known_error": "In our tests on 28 metals, its plasma frequencies missed the measured ones by 13% in the median and were mostly too high, most of all in the magnets Fe and FeSn, at 1.7 and 2.6 times the measured."}, "notes": ["BoltzTraP2 interpolated the bands from 252 irreducible k-points. The sums over the Fermi surface are at 300 K, without spin–orbit coupling. The plasma frequency is Drude's, unscreened. All electrons are taken to have one mean free path λ, which isn't calculated. Correlations that make electrons heavier are left out."], "structure": {"cell": {"a": 4.336, "c": 10.378}, "sites": [["La", "2g", 0, 0.5, 0.2506], ["Pd", "1a", 0, 0, 0], ["Pd", "2g", 0, 0.5, 0.6273], ["Ga", "1c", 0.5, 0.5, 0.5], ["Ga", "1d", 0, 0, 0.5], ["Ga", "2g", 0, 0.5, 0.8662], ["Si", "1b", 0.5, 0.5, 0]], "relaxed_in": "r²SCAN", "starting_structure": "a calculated one from the Alexandria database"}, "values": {"plasma_frequency_eV": 4.07, "rms_fermi_velocity_1e5_m_per_s": 4.62, "resistivity_times_mean_free_path_1e-16_ohm_m2": 15.0, "lowest_plasma_frequency_eV": 2.3, "highest_plasma_frequency_eV": 4.71, "resistivity_times_mean_free_path_along_best_axis_1e-16_ohm_m2": 11.5, "resistivity_times_mean_free_path_along_worst_axis_1e-16_ohm_m2": 38.3}, "ground_state": {"method": "r²SCAN", "program": "dft", "energy_above_hull_meV_per_atom": 80, "magnetic_order": "none"}, "notes_on_the_results": {"notes": ["The plasma frequency is 4.71 eV in the ab plane and 2.30 along c, with a root mean square of 4.07. On their own k-mesh, these sums have 0.58 states per eV and atom at the Fermi level.", "The resistivity times λ is 11.5 × 10⁻¹⁶ Ω m² in the ab plane and 38.3 along c, with a harmonic mean of 15.0."]}, "run_times": {"this_property": ["r²SCAN single point with band energies (10 atoms, 256 k-points, bands at 50 k-points): 16 s on 4 vCPUs (AMD EPYC).", "r²SCAN single point with band energies, 4 runs (10 atoms, 256 k-points): from 11 s (bands at 115 k-points) to 31 s (bands at 320 k-points) on 16 vCPUs (AMD EPYC), summing to 89 s.", "BoltzTraP2, band interpolation and Boltzmann transport, 3 runs (10 atoms, 7 bands): from 3 s (115 irreducible k-points) to 5 s (252 irreducible k-points) on 4 vCPUs (AMD EPYC), summing to 12 s.", "Together these used 26 vCPU-minutes."]}}